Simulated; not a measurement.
{"property": "capture of carriers at a defect's level", "host": "monoclinic HfO₂", "formula": "HfO2", "space_group": "P2_1/c", "defect": "S on a site of O next to an interstitial N", "symbol": "S_O–N_i", "level": "(0/-1)", "lies_on": "site 2 of O's 2 kinds (3 Hf at a mean 2.08 Å in the crystal)", "method": "Every value is calculated by DFT, and not measured, in our plane-wave PAW DFT code. Each is under its method's name: the screened hybrid HSE06; DD-r²SCAN, which is r²SCAN with a share of 1/ε∞ = 0.22 of unscreened exact exchange; the middle-range hybrid HISS; or plain r²SCAN, whose gap is too narrow. The cell has 144 sites, on r²SCAN's lattice, with one mean-value k-point and smooth cutoffs centred on 510 eV (HSE06 and HISS) and 540 eV (DD-r²SCAN and r²SCAN). Each charge's start came from a search of many sites, shapes and spins in r²SCAN and HSE06, on an earlier build. HSE06 relaxed those starts. To find two states that a downhill path joins, one charge's structure is then given the other charge and relaxed. Each method relaxed both states at those spins, and followed each along the line through the minima, with closed shells kept unpolarised. Lower electronic states were searched for at both minima's structures, and not at the other points. The points take a looser SCF tolerance than the default, which moved a test's energy by under 0.2 meV. Where the carrier leaves its orbital on the defect, the difference of the two curves is extended as a straight line. Levels have Kumagai and Oba's correction (Phys. Rev. B 89, 195205), and count from that method's own band edges. The ions beyond the cell are added, as a second vibration that a point charge displaces, to the relaxation energies, Huang–Rhys factors, light, barriers and cross-sections. Cross-sections follow Alkauskas, Yan and Van de Walle (Phys. Rev. B 90, 075202), on each method's anharmonic curves. All take HSE06's electron–phonon coupling with the bands within 26 meV of the edge, uncorrected for the cell's charge, and a point charge's Sommerfeld factor at HSE06's harmonic mean mass. That analysis is by our own code. There is no spin–orbit coupling, dispersion term, vibrational entropy or narrowing of the gap by vibrations.", "lab_check": {"result": "This kind missed most of the marks that were set before it was compared with measurements. Only its levels passed. The figures are HSE06's, mostly for Si, Ge and GaN, and no gate oxide or silicon nitride was checked.", "levels": "Passed in HSE06 and DD-r²SCAN, and missed in the other two. 55 of 57 were found, and missed by 0.13 eV on average (10% of the gap), and by up to 0.67. DD-r²SCAN's missed by 0.13, HISS's by 0.18 and r²SCAN's by 0.28. Differences within a host missed by 0.14 eV, which is 90% of their mean size, though those over 0.2 eV had the right sign in 93% of pairs. The only three in oxides (Ga₂O₃ and ZnO) were all about 0.4 eV too shallow (34 to 71% of their depth). HSE06's gaps of GaN and AlN are 8% too narrow, and the other hybrids' 5 to 16% too wide. Oxides' gaps may be further off.", "relaxation_energies": "Missed. 20 were too large by 0.17 eV on average (53% of the measured mean), as an offset and not a factor, and the other hybrids' were larger still. In GaN about 0.07 eV of that comes from how the measured ones are defined. Changes within a host were good to 28%, and those over 0.1 eV had the right sign in 96% of pairs. Ten phonon energies were 37% too low, largely as they leave out the ions beyond the cell.", "light": "Missed. All 16 energies were too low, by 0.45 eV on average (17%; DD-r²SCAN's missed by 12% and HISS's by 11%) and by up to 1.3 in ZnO, though changes over 0.2 eV within a host all had the right sign. Ten widths in GaN were within 11% on average, but their order was unreliable.", "cross_sections": "Missed badly. 30 of 44 got a value. The 16 that release under three times their relaxation energy were off by a median factor of 10, and by up to 10⁵. The other 14 were off by a median factor of about 6,000, and by up to 10¹⁰ or more, nearly all too low, as were all 7 at attractive centres.", "barriers": "Missed. The cross-sections' own had a value for only 11, which missed by 0.02 eV on average, or as much as their size. Of the 16 classical barriers on the curves, 8 were under 0.1 eV, and the rest were 0.12 to 2.3 eV. So a high barrier or a small cross-section here doesn't show that the real capture is slow."}, "known_error": "A random sample, of 69 levels of 25 defects, was repeated in HSE06 in a cell about twice as large, at one k-point. In gaps over 2 eV the levels moved by 0.3% of the gap on average, the relaxation energies by 1.5% of their mean and the barriers by 5% of theirs. In narrower gaps those were 1.3%, 7% and 27%, the last mostly in a few cases. Cross-sections typically moved under twofold, but at worst by over 10⁵ (in Ge). By the later, fuller set of those repeats, about one in nine distances between the minima, and one in seven Huang–Rhys factors, moved by 10% or more. Searching 26 crossings in all coordinates changed their barriers by about 20% of their mean, and lowered 5 by over 0.1 eV. In a small cell, VASP's HSE06 repeated 172 sums of the two relaxation energies to 0.3% of their mean in the wider gaps, and to 0.5% in the narrower. In one more it ended in another electronic state, and was 55% higher. A barrier that rests on an extended curve is rough. Searching 61 defects again, with three times the random moves, found a lower state at 7 of their 183 stable charges (4%).", "definitions": "Q is the mass-weighted distance along the straight line from the higher charge's minimum (x = 0) to the lower's (x = 1). A charge's relaxation energy is its energy at the other's structure above its own minimum. Its phonon energy is from the cell's curvature along Q about that minimum, and its Huang–Rhys factor counts the phonons in its relaxation. A barrier on the curves is the least classical energy at which the two states meet, with the carrier at its band's edge. Tunnelling or a crossing off the line can make a real activation energy far lower, and a repulsive centre's field adds to it. Marcus's is (released − λ)²/4λ, for the mean relaxation energy λ, where the two are within twofold. A capture is inverted if it releases more than the final charge's relaxation energy. Light's energies are vertical ones, between the level and that band's edge. They're given where they lie in the gap and both charges keep the carrier on the defect, and don't show that it glows. A width is at half height, for a Gaussian. It takes one vibration along the line for all those in the cell, and so is narrower than they would give wherever soft and stiff ones both take part. A cross-section is for direct capture by many phonons alone, into one final structure, and is the coefficient over √(3kT/m), with the density-of-states mass. It leaves out capture through excited or hydrogen-like states, other vibrations, Auger capture and light, so a real one can be far larger. The carrier is taken to be in its band, though many oxides trap holes by themselves. A host's atom between the sites, with an empty site beside it, has sometimes just swung aside by about 1 Å, with its bonds whole. A small v is a vacancy.", "notes_with_values_in_HSE06_unless_they_name_another_method": ["In this host HSE06 traps a hole with no defect, about 0.11 eV from its band's edge. So a defect binds one only by as much as its level is deeper than that.", "Some of these results are doubtful; see the notes after them."], "band_gap_eV": {"HSE06": 5.72, "DD-r²SCAN": 6.58, "HISS": 6.58, "r²SCAN": 4.59}, "level_above_valence_band_eV": {"HSE06": 2.86, "DD-r²SCAN": 3.34, "HISS": 3.45, "r²SCAN": 2.14}, "distance_between_the_minima_u½Å": {"HSE06": 4.06, "DD-r²SCAN": 4.36, "HISS": 4.43, "r²SCAN": 3.92}, "longest_move_of_an_atom_Å": {"HSE06": 0.2, "DD-r²SCAN": 0.21, "HISS": 0.21, "r²SCAN": 0.2}, "part_of_each_relaxation_energy_from_ions_beyond_the_cell_eV": 0.28, "states": [{"charge": 0, "net_spin_μB": 1, "structure_in_HSE06": "One O lies between the sites, with 1 N at 1.32 Å, 3 Hf at 2.15 to 2.52 Å and 6 O at 2.32 to 2.69 Å. One S lies 0.75 Å from a 3-fold site of O, with 4 Hf at 2.39 to 3.08 Å, 1 N at 2.57 Å and 7 O at 2.72 to 3.03 Å. One N lies 0.33 Å from a 3-fold site of O, with 1 O at 1.32 Å and 3 Hf at 2.14 to 2.45 Å. Only an atom's twelve nearest neighbours are counted, and others may be as near as the last.", "relaxation_energy_eV": {"HSE06": 1.24, "DD-r²SCAN": 1.32, "HISS": 1.4, "r²SCAN": 1.11}, "phonon_energy_meV": {"HSE06": 21, "DD-r²SCAN": 20, "HISS": 20, "r²SCAN": 20}, "Huang_Rhys_factor": {"HSE06": 49.0, "DD-r²SCAN": 55.0, "HISS": 59.0, "r²SCAN": 44.0}}, {"charge": -1, "net_spin_μB": 0, "structure_in_HSE06": "One O lies between the sites, with 1 N at 1.41 Å, 3 Hf at 2.10 to 2.35 Å and 6 O at 2.23 to 2.66 Å. One S lies 0.63 Å from a 3-fold site of O, with 3 Hf at 2.35 to 2.52 Å, 1 N at 2.67 Å and 6 O at 2.69 to 3.00 Å. One N lies on a 3-fold site of O, with 1 O at 1.41 Å and 3 Hf at 2.12 to 2.17 Å.", "relaxation_energy_eV": {"HSE06": 1.36, "DD-r²SCAN": 1.46, "HISS": 1.55, "r²SCAN": 1.24}, "phonon_energy_meV": {"HSE06": 27, "DD-r²SCAN": 27, "HISS": 28, "r²SCAN": 26}, "Huang_Rhys_factor": {"HSE06": 43.0, "DD-r²SCAN": 47.0, "HISS": 49.0, "r²SCAN": 40.0}}], "electron_capture": {"reaction": "S_O–N_i(0) + e⁻ → S_O–N_i(-1)", "centre": "neutral", "energy_released_eV": {"HSE06": 2.86, "DD-r²SCAN": 3.24, "HISS": 3.13, "r²SCAN": 2.45}, "Marcus's_barrier_eV": {"HSE06": 0.47, "DD-r²SCAN": 0.61, "HISS": 0.46, "r²SCAN": 0.35}, "emitted_light_eV": {"HSE06": 1.5, "DD-r²SCAN": 1.77, "HISS": 1.58, "r²SCAN": 1.21}, "its_width_at_0_K_eV": {"HSE06": 0.49, "DD-r²SCAN": 0.49, "HISS": 0.5, "r²SCAN": 0.48}, "absorbed_light_that_frees_the_carrier_eV": {"HSE06": 4.1, "DD-r²SCAN": 4.56, "HISS": 4.53, "r²SCAN": 3.56}, "direct_multiphonon_cross_section_at_300_K_cm²": {"HSE06": 1.3e-19, "DD-r²SCAN": 1.1e-21, "HISS": 4.3e-20, "r²SCAN": 5.7e-18}, "its_range_among_the_hybrids_in_decades": 2.1, "in_HSE06": {"coupling_eV_per_u½Å": 0.03, "coupling_taken_at": "S_O–N_i(-1)", "Sommerfeld_factor_at_300_K": 1.0, "coefficient_at_300_K_cm³_per_s": 1.3e-12, "cross_section_cm²": {"150 K": 1.1e-20, "450 K": 1.1e-18}, "its_activation_energy_near_300_K_eV": 0.12}}, "hole_capture": {"reaction": "S_O–N_i(-1) + h⁺ → S_O–N_i(0)", "centre": "attractive", "energy_released_eV": {"HSE06": 2.86, "DD-r²SCAN": 3.34, "HISS": 3.45, "r²SCAN": 2.14}, "barrier_rests_on_an_extended_curve_in": "HSE06, DD-r²SCAN, HISS and r²SCAN", "Marcus's_barrier_eV": {"HSE06": 0.47, "DD-r²SCAN": 0.68, "HISS": 0.66, "r²SCAN": 0.2}, "emitted_light_eV": {"HSE06": 1.62, "DD-r²SCAN": 2.02, "HISS": 2.04, "r²SCAN": 1.03}, "its_width_at_0_K_eV": {"HSE06": 0.49, "DD-r²SCAN": 0.49, "HISS": 0.51, "r²SCAN": 0.47}, "absorbed_light_that_frees_the_carrier_eV": {"HSE06": 4.22, "DD-r²SCAN": 4.81, "HISS": 5.0, "r²SCAN": 3.37}, "doubts_on_the_cross_section": "An attractive centre often captures much faster through its hydrogen-like states.", "direct_multiphonon_cross_section_at_300_K_cm²": {"HSE06": 5.2e-22, "DD-r²SCAN": "under 1e-24", "HISS": "under 1e-24", "r²SCAN": 2.6e-18}, "in_HSE06": {"coupling_eV_per_u½Å": 0.0023, "coupling_taken_at": "S_O–N_i(0)", "Sommerfeld_factor_at_300_K": 15.0, "coefficient_at_300_K_cm³_per_s": 3.4e-15, "cross_section_cm²": {"150 K": 1e-22, "450 K": 3.5e-21}, "its_activation_energy_near_300_K_eV": 0.1}}, "agreement_between_methods": {"the_level_lies": {"in the gap's lower half": "HSE06 and r²SCAN", "in the gap's upper half": "DD-r²SCAN and HISS"}, "the_lower_barrier_on_the_curves_is": {"the electron's": "HSE06, DD-r²SCAN and HISS", "neither, within 0.05 eV or both too high": "r²SCAN"}, "the_electron's_capture_is": {"inverted": "HSE06, DD-r²SCAN, HISS and r²SCAN"}, "the_hole's_capture_is": {"inverted": "HSE06, DD-r²SCAN, HISS and r²SCAN"}, "range_of_λ_among_the_hybrids_as_percent_of_its_mean": 13}, "atoms_in_HSE06": {"orbital_that_takes_the_carrier": "By Löwdin's projections at x = 0.5 and one k-point, which can make like atoms differ, it has 40% on N1 (mostly p), 17% on O1 (mostly p) and 13% on S1 (mostly p), and 1% on the half of the atoms that is furthest from the defect.", "bonds_and_near_distances_that_change_most_Å_from_0_to_-1": ["Hf2–N1 2.451 → 2.136", "O1–Hf6 2.525 → 2.351", "O1–Hf8 3.135 → 2.980", "Hf2–O7 2.084 → 2.231", "O1–N1 1.317 → 1.407", "Hf2–O6 2.121 → 2.211"], "columns": "atom | place at x = 0, in Å from the defect's middle | move to x = 1, in Å | moments at x = 0 and 1, in μB | Bader charges likewise", "nearest_atoms": ["O1 | 0.89 -0.97 -0.48 | 0.14 -0.15 0.02 | 0.21 0.00 | -0.82 -0.90", "S1 | -0.85 1.69 0.06 | -0.02 0.17 -0.04 | 0.10 0.00 | -1.12 -1.17", "N1 | -0.04 -0.72 0.42 | 0.07 0.10 -0.03 | 0.48 0.00 | -0.59 -0.95", "Hf1 | -1.99 -1.57 0.21 | 0.11 0.04 0.01 | 0.02 0.00 | 2.72 2.72", "Hf2 | 1.44 1.10 -0.27 | -0.11 -0.15 0.03 | 0.01 0.00 | 2.63 2.59", "Hf3 | 0.63 -1.08 2.48 | -0.01 0.00 -0.04 | 0.03 0.00 | 2.73 2.72", "O2 | 2.22 -2.62 -1.44 | 0.04 -0.06 -0.04 | 0.01 0.00 | -1.38 -1.38", "O3 | 2.91 -0.02 -1.29 | 0.03 -0.01 0.00 | 0.00 0.00 | -1.38 -1.39", "Hf4 | 1.49 -1.05 -2.78 | 0.01 -0.02 0.03 | 0.00 0.00 | 2.78 2.77", "Hf5 | -1.95 3.86 0.31 | -0.03 0.06 0.00 | 0.04 0.00 | 2.68 2.66", "O4 | 0.49 0.68 -2.26 | -0.06 -0.07 0.05 | 0.01 0.00 | -1.35 -1.35", "O5 | -1.15 -2.10 2.17 | -0.01 0.01 0.02 | 0.02 0.00 | -1.36 -1.36", "Hf6 | 3.26 -1.52 0.22 | -0.01 -0.01 -0.01 | 0.01 0.00 | 2.76 2.76", "Hf7 | -1.36 1.49 -2.43 | -0.02 0.01 0.01 | 0.00 0.00 | 2.70 2.69", "O6 | 1.80 2.58 1.21 | -0.02 -0.03 0.02 | 0.00 0.00 | -1.40 -1.41", "Hf8 | 1.05 -4.09 -0.20 | 0.02 0.00 -0.01 | 0.00 0.00 | 2.77 2.77", "O7 | 2.22 2.67 -1.41 | -0.03 -0.02 0.01 | 0.00 0.00 | -1.40 -1.41"]}, "curves_in_HSE06": {"columns": "x | Q in u½Å | the cell's energy in eV above its own minimum, of S_O–N_i(0) | of S_O–N_i(-1). Brackets mark a point that the curve leaves out, as one charge's electrons are changing their state there or before it, and a dash one that wasn't obtained.", "points": ["-1.74 | -7.08 | 2.634 | (5.420)", "-1.31 | -5.32 | 1.424 | 4.018", "-0.86 | -3.50 | 0.601 | 2.879", "-0.40 | -1.62 | 0.130 | 1.867", "0.00 | 0.00 | 0.000 | 1.079", "0.25 | 1.02 | 0.054 | 0.653", "0.50 | 2.03 | 0.223 | 0.312", "0.75 | 3.05 | 0.518 | 0.083", "1.00 | 4.06 | 0.951 | 0.000", "1.33 | 5.40 | 1.741 | 0.169", "1.61 | 6.54 | (2.579) | 0.629", "1.88 | 7.66 | – | 1.431", "2.15 | 8.75 | – | 2.638"]}, "host_crystal": {"primitive_cell_Å": ["5.1136 0.0000 -0.0068", "0.0000 5.1816 0.0000", "-0.8647 0.0000 5.2237"], "supercell_matrix": [[-1, 2, -1], [1, 2, 1], [2, -1, -1]], "nearest_image_Å": 12.4, "means_over_directions_in_r²SCAN": {"optical_permittivity": 4.55, "static_permittivity": 17.6, "mean_longitudinal_optical_phonon_meV": 83}, "masses_of_one_band_and_valley_in_HSE06": {"electron": {"density_of_states": 1.6, "harmonic_mean": 1.3}, "hole": {"density_of_states": 3.1, "harmonic_mean": 2.7}}}, "notes_on_the_results": {"notes_with_values_in_HSE06_unless_they_name_another_method": ["This S_O–N_i(0) lies 1.41 eV above the lowest that was found at that charge, which is no longer the defect as it's named. The level between the two charges' lowest states is at 2.75 eV from the valence band's edge.", "S_O–N_i(0) is never the lowest charge among the forms that keep its name (a negative U), by at least 0.24 eV: +1 and -1 are equal at 3.09 eV from the valence band's edge.", "The search for starts, in HSE06 or r²SCAN, met a state well under its own lowest S_O–N_i(0), at this charge or another, in which the host had rearranged further or another defect had formed. That state wasn't taken as a start.", "This S_O–N_i(-1) lies 1.52 eV above the lowest that was found at that charge, which is no longer the defect as it's named. The level between the two charges' lowest states is at 2.75 eV from the valence band's edge.", "The search for starts, in HSE06 or r²SCAN, met a state well under its own lowest S_O–N_i(-1), at this charge or another, in which the host had rearranged further or another defect had formed. That state wasn't taken as a start."]}, "run_times": ["HSE06 relaxation and search for lower electronic states in our DFT code, 3 runs (145 atoms): 34 to 36 s each on one H100.", "HSE06 in our DFT code: both charges' relaxations, the points of both curves, and the searches for lower electronic states (145 atoms): 232 s on one H100.", "HSE06 relaxation of the perfect supercell, and band edges in the primitive cell, in our DFT code (144 atoms): 19 s on one H200.", "HSE06 electron–phonon couplings with the band edges in our DFT code (145 atoms): 175 s on one H100.", "DD-r²SCAN in our DFT code: both charges' relaxations, the points of both curves, and the searches for lower electronic states (145 atoms): 343 s on one H100.", "DD-r²SCAN relaxation of the perfect supercell, and band edges in the primitive cell, in our DFT code (144 atoms): 17 s on one H200.", "HISS in our DFT code: both charges' relaxations, the points of both curves, and the searches for lower electronic states (145 atoms): 316 s on one H100.", "HISS relaxation of the perfect supercell, and band edges in the primitive cell, in our DFT code (144 atoms): 49 s on one H200.", "r²SCAN in our DFT code: both charges' relaxations, the points of both curves, and the searches for lower electronic states (145 atoms): 1,288 s on 32 vCPUs (AMD EPYC 9755).", "r²SCAN relaxation of the perfect supercell, and band edges in the primitive cell, in our DFT code (144 atoms): 20 s on 32 vCPUs (AMD EPYC)."]}